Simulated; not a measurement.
{"material": "amorphous Hf₀.₈Sr₀.₂O₁.₃₁N₀.₃₃ on 4H-SiC", "family": "amorphous insulators on GaN and silicon carbide", "design": {"channel": "4H-SiC", "host": "Hf", "guest": "Sr", "share": 0.2, "nitrogen": 0.2}, "what": "one periodic stack of amorphous Hf₀.₈Sr₀.₂O₁.₃₁N₀.₃₃ and 4H-SiC(0001), with two interfaces", "formula": "Hf29Sr7C120H24N14O56Si120", "method": "Quenched from the melt with the learned potential PET-MAD, and partly relaxed in r²SCAN with the channel's inner planes held. The barriers use this stack's line-up, HSE06 edges for the channel, and dielectric-dependent PBE0 edges for the vibrating glass. The channel is two mirrored halves, whose backs are capped with hydrogen and face each other across a gap.", "check_against_measurements": {"summary": "Barriers for holes were compared with 18 photoemission values from three groups, mostly of simple oxides on GaN. A change of insulator within one group's values was 0.63 eV off, against 1.03 eV for predicting no change, but among the metal oxides alone it was hardly better than predicting no change. Barriers for electrons failed the same check (1.6 eV off, no better than no change), and oxynitrides, the interface's own dipole and the other properties are unchecked.", "properties": {"barrier for holes": {"bar": "missed, with an error in a change of 0.63 eV, where 0.5 was allowed and predicting no change gives 1.03", "least_change_taken_as_resolved": "0.65 eV"}}, "failed": {"barrier for electrons": "an error in a change of 1.63 eV, against a bar of 0.50 and 1.60 for predicting no change"}}, "known_limit": "Against 12 measured cases on GaN and SiC, ten of this method's conduction edges were within about 0.8 eV, as often high as low. MgO's was about 3 eV too low, and that of an oxide of Al and Ti 1.5 eV too high. So a change in the barrier for electrons between insulators was no better than predicting none.", "caveats": ["By our own rule, a cell is partly crystallised if its cations' strongest Bragg peak is over half a perfect crystal's. Glassy ones have 0.15 to 0.4 of it, and some lie between.", "The hybrid's gaps of these glasses can miss those of real films by about 2 eV either way. Silica's is 9.9 eV against a measured 8.9 (Afanas'ev and Stesmans, 2000), and MgO's barriers on GaN are 2.3 eV for holes and 0.1 for electrons, against a measured 1.2 and 2.8 (Supardan and colleagues, 2019)."], "against_photoemission": "This very pair wasn't compared. In the check's HfO₂ on 4H-SiC, the insulator's conduction edge over the channel's valence edge is 0.23 eV above one group's measured value, and the barrier for holes is 0.57 eV above one group's measured value. Nitrogen moves the valence edge, and this design may miss by another amount.", "quench_ps": 13.8, "partly_crystallised": false, "strongest_bragg_peak_of_the_cations": 0.317, "barriers_ev": {"electrons": 0.725, "holes": 0.824}, "r2scan_gap_at_one_k_point_ev": 1.087, "largest_force_left_ev_angstrom": 0.2, "structure_from_learned_potential": {"lattice_angstrom": [[9.228, 5.328, 0.0], [-9.228, 5.328, 0.0], [0.0, 0.0, 45.184]], "sites_fractional": [["Si", 0.0023, 0.4993, 0.6036], ["Si", 0.1621, 0.8286, 0.6085], ["Si", 0.0017, 0.002, 0.6096], ["Si", 0.1656, 0.3311, 0.6049], ["Si", 0.3314, 0.6641, 0.6065], ["Si", 0.3354, 0.1648, 0.6078], ["Si", 0.4982, 0.5004, 0.608], ["Si", 0.6625, 0.83, 0.6075], ["Si", 0.4898, 0.9917, 0.6048], ["Si", 0.6642, 0.3315, 0.5982], ["Si", 0.8335, 0.6648, 0.6086], ["Si", 0.8243, 0.1604, 0.6069], ["C", 0.1667, 0.6667, 0.5921], ["C", 0.3265, 0.9952, 0.5928], ["C", 0.1675, 0.1648, 0.5932], ["C", 0.3328, 0.4983, 0.5924], ["C", 0.4982, 0.8301, 0.592], ["C", 0.4993, 0.3349, 0.5926], ["C", 0.6669, 0.6647, 0.5941], ["C", 0.8312, 0.9978, 0.5941], ["C", 0.6604, 0.1619, 0.5921], ["C", 0.833, 0.4993, 0.5925], ["C", 0.9974, 0.8318, 0.5944], ["C", 0.9946, 0.3278, 0.5923], ["Si", 0.1675, 0.6676, 0.5506], ["Si", 0.3307, 0.9983, 0.551], ["Si", 0.1664, 0.1655, 0.5513], ["Si", 0.3337, 0.5001, 0.5508], ["Si", 0.4995, 0.8323, 0.5506], ["Si", 0.499, 0.3339, 0.5501], ["Si", 0.667, 0.6669, 0.5515], ["Si", 0.8334, 0.9994, 0.5516], ["Si", 0.6657, 0.1652, 0.5497], ["Si", 0.8336, 0.501, 0.5498], ["Si", 0.9995, 0.8337, 0.5519], ["Si", 0.9993, 0.3318, 0.5505], ["C", 0.1667, 0.5, 0.537], ["C", 0.3333, 0.8333, 0.537], ["C", 0.1667, 1.0, 0.537], ["C", 0.3333, 0.3333, 0.537], ["C", 0.5, 0.6667, 0.537], ["C", 0.5, 0.1667, 0.537], ["C", 0.6667, 0.5, 0.537], ["C", 0.8333, 0.8333, 0.537], ["C", 0.6667, 1.0, 0.537], ["C", 0.8333, 0.3333, 0.537], ["C", 0.0, 0.6667, 0.537], ["C", 0.0, 0.1667, 0.537], ["Si", 0.1667, 0.5, 0.4951], ["Si", 0.3333, 0.8333, 0.4951], ["Si", 0.1667, 1.0, 0.4951], ["Si", 0.3333, 0.3333, 0.4951], ["Si", 0.5, 0.6667, 0.4951], ["Si", 0.5, 0.1667, 0.4951], ["Si", 0.6667, 0.5, 0.4951], ["Si", 0.8333, 0.8333, 0.4951], ["Si", 0.6667, 1.0, 0.4951], ["Si", 0.8333, 0.3333, 0.4951], ["Si", 0.0, 0.6667, 0.4951], ["Si", 0.0, 0.1667, 0.4951], ["C", 0.1667, 0.6667, 0.4811], ["C", 0.3333, 0.0, 0.4811], ["C", 0.1667, 0.1667, 0.4811], ["C", 0.3333, 0.5, 0.4811], ["C", 0.5, 0.8333, 0.4811], ["C", 0.5, 0.3333, 0.4811], ["C", 0.6667, 0.6667, 0.4811], ["C", 0.8333, 0.0, 0.4811], ["C", 0.6667, 0.1667, 0.4811], ["C", 0.8333, 0.5, 0.4811], ["C", 0.0, 0.8333, 0.4811], ["C", 0.0, 0.3333, 0.4811], ["Si", 0.1667, 0.6667, 0.4393], ["Si", 0.3333, 0.0, 0.4393], ["Si", 0.1667, 0.1667, 0.4393], ["Si", 0.3333, 0.5, 0.4393], ["Si", 0.5, 0.8333, 0.4393], ["Si", 0.5, 0.3333, 0.4393], ["Si", 0.6667, 0.6667, 0.4393], ["Si", 0.8333, 0.0, 0.4393], ["Si", 0.6667, 0.1667, 0.4393], ["Si", 0.8333, 0.5, 0.4393], ["Si", 0.0, 0.8333, 0.4393], ["Si", 0.0, 0.3333, 0.4393], ["C", 1.0, 0.5, 0.4255], ["C", 0.1667, 0.8333, 0.4255], ["C", 0.0, 0.0, 0.4255], ["C", 0.1667, 0.3333, 0.4255], ["C", 0.3333, 0.6667, 0.4255], ["C", 0.3333, 0.1667, 0.4255], ["C", 0.5, 0.5, 0.4255], ["C", 0.6667, 0.8333, 0.4255], ["C", 0.5, 1.0, 0.4255], ["C", 0.6667, 0.3333, 0.4255], ["C", 0.8333, 0.6667, 0.4255], ["C", 0.8333, 0.1667, 0.4255], ["Si", 1.0, 0.5, 0.3836], ["Si", 0.1667, 0.8333, 0.3836], ["Si", 0.0, 0.0, 0.3836], ["Si", 0.1667, 0.3333, 0.3836], ["Si", 0.3333, 0.6667, 0.3836], ["Si", 0.3333, 0.1667, 0.3836], ["Si", 0.5, 0.5, 0.3836], ["Si", 0.6667, 0.8333, 0.3836], ["Si", 0.5, 1.0, 0.3836], ["Si", 0.6667, 0.3333, 0.3836], ["Si", 0.8333, 0.6667, 0.3836], ["Si", 0.8333, 0.1667, 0.3836], ["C", 0.1667, 0.6667, 0.3696], ["C", 0.3333, 0.0, 0.3696], ["C", 0.1667, 0.1667, 0.3696], ["C", 0.3333, 0.5, 0.3696], ["C", 0.5, 0.8333, 0.3696], ["C", 0.5, 0.3333, 0.3696], ["C", 0.6667, 0.6667, 0.3696], ["C", 0.8333, 0.0, 0.3696], ["C", 0.6667, 0.1667, 0.3696], ["C", 0.8333, 0.5, 0.3696], ["C", 0.0, 0.8333, 0.3696], ["C", 0.0, 0.3333, 0.3696], ["H", 0.1667, 0.6667, 0.346], ["H", 0.3333, 0.0, 0.346], ["H", 0.1667, 0.1667, 0.346], ["H", 0.3333, 0.5, 0.346], ["H", 0.5, 0.8333, 0.346], ["H", 0.5, 0.3333, 0.346], ["H", 0.6667, 0.6667, 0.346], ["H", 0.8333, 0.0, 0.346], ["H", 0.6667, 0.1667, 0.346], ["H", 0.8333, 0.5, 0.346], ["H", 0.0, 0.8333, 0.346], ["H", 0.0, 0.3333, 0.346], ["Si", 0.0069, 0.5053, 0.0017], ["Si", 0.1645, 0.8358, 0.9986], ["Si", 0.0008, 0.0048, 0.9993], ["Si", 0.1708, 0.3385, 0.0005], ["Si", 0.338, 0.674, 0.998], ["Si", 0.3334, 0.1704, 0.9998], ["Si", 0.5019, 0.5098, 0.9972], ["Si", 0.6688, 0.8388, 0.9992], ["Si", 0.5027, 0.0085, 0.9989], ["Si", 0.6691, 0.3405, 0.0011], ["Si", 0.8348, 0.6701, 0.9994], ["Si", 0.8356, 0.1752, 0.9999], ["C", 0.172, 0.673, 0.0137], ["C", 0.3337, 0.0028, 0.0132], ["C", 0.1667, 0.1696, 0.014], ["C", 0.3363, 0.5069, 0.0131], ["C", 0.503, 0.8398, 0.0128], ["C", 0.5005, 0.3404, 0.0127], ["C", 0.6688, 0.672, 0.0129], ["C", 0.8345, 0.0058, 0.0129], ["C", 0.6684, 0.1718, 0.0138], ["C", 0.8379, 0.5055, 0.0143], ["C", 0.0001, 0.8381, 0.0133], ["C", 0.0024, 0.3367, 0.0143], ["Si", 0.1682, 0.6681, 0.0555], ["Si", 0.3333, 0.0001, 0.0552], ["Si", 0.1665, 0.1668, 0.0557], ["Si", 0.3342, 0.5016, 0.0552], ["Si", 0.5002, 0.8342, 0.0552], ["Si", 0.4997, 0.335, 0.0551], ["Si", 0.6668, 0.6674, 0.0552], ["Si", 0.8334, 0.0008, 0.0554], ["Si", 0.6667, 0.167, 0.0557], ["Si", 0.8342, 0.5012, 0.0559], ["Si", 0.0001, 0.8343, 0.0553], ["Si", 0.0003, 0.3336, 0.056], ["C", 0.1667, 0.5, 0.0695], ["C", 0.3333, 0.8333, 0.0695], ["C", 0.1667, 1.0, 0.0695], ["C", 0.3333, 0.3333, 0.0695], ["C", 0.5, 0.6667, 0.0695], ["C", 0.5, 0.1667, 0.0695], ["C", 0.6667, 0.5, 0.0695], ["C", 0.8333, 0.8333, 0.0695], ["C", 0.6667, 1.0, 0.0695], ["C", 0.8333, 0.3333, 0.0695], ["C", 0.0, 0.6667, 0.0695], ["C", 0.0, 0.1667, 0.0695], ["Si", 0.1667, 0.5, 0.1114], ["Si", 0.3333, 0.8333, 0.1114], ["Si", 0.1667, 1.0, 0.1114], ["Si", 0.3333, 0.3333, 0.1114], ["Si", 0.5, 0.6667, 0.1114], ["Si", 0.5, 0.1667, 0.1114], ["Si", 0.6667, 0.5, 0.1114], ["Si", 0.8333, 0.8333, 0.1114], ["Si", 0.6667, 1.0, 0.1114], ["Si", 0.8333, 0.3333, 0.1114], ["Si", 0.0, 0.6667, 0.1114], ["Si", 0.0, 0.1667, 0.1114], ["C", 0.1667, 0.6667, 0.1254], ["C", 0.3333, 0.0, 0.1254], ["C", 0.1667, 0.1667, 0.1254], ["C", 0.3333, 0.5, 0.1254], ["C", 0.5, 0.8333, 0.1254], ["C", 0.5, 0.3333, 0.1254], ["C", 0.6667, 0.6667, 0.1254], ["C", 0.8333, 0.0, 0.1254], ["C", 0.6667, 0.1667, 0.1254], ["C", 0.8333, 0.5, 0.1254], ["C", 0.0, 0.8333, 0.1254], ["C", 0.0, 0.3333, 0.1254], ["Si", 0.1667, 0.6667, 0.1672], ["Si", 0.3333, 0.0, 0.1672], ["Si", 0.1667, 0.1667, 0.1672], ["Si", 0.3333, 0.5, 0.1672], ["Si", 0.5, 0.8333, 0.1672], ["Si", 0.5, 0.3333, 0.1672], ["Si", 0.6667, 0.6667, 0.1672], ["Si", 0.8333, 0.0, 0.1672], ["Si", 0.6667, 0.1667, 0.1672], ["Si", 0.8333, 0.5, 0.1672], ["Si", 0.0, 0.8333, 0.1672], ["Si", 0.0, 0.3333, 0.1672], ["C", 1.0, 0.5, 0.181], ["C", 0.1667, 0.8333, 0.181], ["C", 0.0, 0.0, 0.181], ["C", 0.1667, 0.3333, 0.181], ["C", 0.3333, 0.6667, 0.181], ["C", 0.3333, 0.1667, 0.181], ["C", 0.5, 0.5, 0.181], ["C", 0.6667, 0.8333, 0.181], ["C", 0.5, 1.0, 0.181], ["C", 0.6667, 0.3333, 0.181], ["C", 0.8333, 0.6667, 0.181], ["C", 0.8333, 0.1667, 0.181], ["Si", 1.0, 0.5, 0.2229], ["Si", 0.1667, 0.8333, 0.2229], ["Si", 0.0, 0.0, 0.2229], ["Si", 0.1667, 0.3333, 0.2229], ["Si", 0.3333, 0.6667, 0.2229], ["Si", 0.3333, 0.1667, 0.2229], ["Si", 0.5, 0.5, 0.2229], ["Si", 0.6667, 0.8333, 0.2229], ["Si", 0.5, 1.0, 0.2229], ["Si", 0.6667, 0.3333, 0.2229], ["Si", 0.8333, 0.6667, 0.2229], ["Si", 0.8333, 0.1667, 0.2229], ["C", 0.1667, 0.6667, 0.2369], ["C", 0.3333, 0.0, 0.2369], ["C", 0.1667, 0.1667, 0.2369], ["C", 0.3333, 0.5, 0.2369], ["C", 0.5, 0.8333, 0.2369], ["C", 0.5, 0.3333, 0.2369], ["C", 0.6667, 0.6667, 0.2369], ["C", 0.8333, 0.0, 0.2369], ["C", 0.6667, 0.1667, 0.2369], ["C", 0.8333, 0.5, 0.2369], ["C", 0.0, 0.8333, 0.2369], ["C", 0.0, 0.3333, 0.2369], ["H", 0.1667, 0.6667, 0.2605], ["H", 0.3333, 0.0, 0.2605], ["H", 0.1667, 0.1667, 0.2605], ["H", 0.3333, 0.5, 0.2605], ["H", 0.5, 0.8333, 0.2605], ["H", 0.5, 0.3333, 0.2605], ["H", 0.6667, 0.6667, 0.2605], ["H", 0.8333, 0.0, 0.2605], ["H", 0.6667, 0.1667, 0.2605], ["H", 0.8333, 0.5, 0.2605], ["H", 0.0, 0.8333, 0.2605], ["H", 0.0, 0.3333, 0.2605], ["O", 0.9938, 0.0099, 0.9621], ["O", 0.8535, 0.5711, 0.7882], ["Hf", 0.1659, 0.7107, 0.7601], ["O", 0.003, 0.5003, 0.6399], ["N", 0.7782, 0.0156, 0.8468], ["O", 0.1275, 0.7145, 0.8531], ["Sr", 0.0965, 0.0877, 0.7533], ["O", 0.2753, 0.5252, 0.8421], ["Hf", 0.1788, 0.1004, 0.9311], ["O", 0.8742, 0.6598, 0.7045], ["O", 0.5756, 0.5944, 0.7039], ["N", 0.4402, 0.7974, 0.9057], ["N", 0.3711, 0.9028, 0.754], ["Sr", 0.6317, 0.4066, 0.6917], ["O", 0.898, 0.6823, 0.8994], ["O", 0.3072, 0.1165, 0.7864], ["O", 0.4826, 0.9846, 0.6405], ["Sr", 0.8305, 0.8491, 0.6801], ["N", 0.642, 0.3304, 0.7527], ["O", 0.1587, 0.7184, 0.9077], ["O", 0.3541, 0.6923, 0.9611], ["O", 0.7842, 0.159, 0.7843], ["O", 0.6761, 0.345, 0.9654], ["Hf", 0.4416, 0.1694, 0.7477], ["Hf", 0.292, 0.3834, 0.8727], ["N", 0.5409, 0.8532, 0.6971], ["O", 0.5505, 0.1035, 0.8606], ["N", 0.3002, 0.0099, 0.909], ["O", 0.0137, 0.1846, 0.9181], ["O", 0.9415, 0.4435, 0.6907], ["Hf", 0.9223, 0.1909, 0.8216], ["O", 0.1694, 0.6954, 0.7064], ["O", 0.1793, 0.6616, 0.8001], ["Hf", 0.7055, 0.2612, 0.9301], ["O", 0.1027, 0.2287, 0.8528], ["O", 0.5043, 0.0182, 0.9623], ["O", 0.8389, 0.662, 0.9633], ["Sr", 0.6052, 0.5103, 0.8111], ["O", 0.3633, 0.1812, 0.6423], ["Hf", 0.6002, 0.9585, 0.8747], ["Sr", 0.6492, 0.8961, 0.756], ["O", 0.2671, 0.018, 0.8508], ["O", 0.6371, 0.6487, 0.762], ["O", 0.441, 0.8148, 0.8474], ["Hf", 0.3757, 0.8834, 0.7107], ["Hf", 0.2053, 0.1449, 0.8245], ["Sr", 0.2391, 0.2266, 0.6774], ["Hf", 0.3368, 0.8687, 0.9364], ["O", 0.1532, 0.3338, 0.6411], ["Sr", 0.382, 0.9462, 0.8145], ["O", 0.2084, 0.4872, 0.9011], ["O", 0.3873, 0.4519, 0.7863], ["O", 0.6486, 0.8201, 0.6439], ["Hf", 0.007, 0.6462, 0.6726], ["O", 0.3027, 0.2583, 0.9043], ["N", 0.3949, 0.306, 0.8462], ["N", 0.1504, 0.8185, 0.9608], ["O", 0.674, 0.8476, 0.9619], ["Hf", 0.4308, 0.4989, 0.7414], ["O", 0.0511, 0.8126, 0.7577], ["O", 0.8993, 0.4166, 0.9178], ["O", 0.1465, 0.8046, 0.6448], ["O", 0.3172, 0.1631, 0.9642], ["O", 0.8377, 0.1841, 0.9626], ["Hf", 0.9823, 0.3171, 0.6629], ["O", 0.0164, 0.9395, 0.8344], ["Hf", 0.9809, 0.6434, 0.938], ["O", 0.0225, 0.9644, 0.8978], ["O", 0.1716, 0.3425, 0.9645], ["Hf", 0.8173, 0.3613, 0.7738], ["Hf", 0.8399, 0.7021, 0.7467], ["O", 0.9881, 0.4874, 0.7494], ["Hf", 0.615, 0.0418, 0.6724], ["N", 0.5018, 0.1016, 0.7016], ["Hf", 0.0653, 0.3792, 0.9331], ["Hf", 0.4297, 0.1812, 0.8779], ["Hf", 0.2808, 0.6737, 0.874], ["Hf", 0.9558, 0.5762, 0.8274], ["O", 0.859, 0.892, 0.7356], ["N", 0.3612, 0.2863, 0.7287], ["O", 0.4968, 0.5047, 0.6443], ["Hf", 0.2186, 0.467, 0.7977], ["O", 0.0338, 0.2589, 0.7021], ["O", 0.5071, 0.553, 0.8955], ["O", 0.7186, 0.6983, 0.852], ["O", 0.3358, 0.6617, 0.6422], ["O", 0.8427, 0.6483, 0.6451], ["Hf", 0.8592, 0.8971, 0.8637], ["Hf", 0.1228, 0.4689, 0.7184], ["O", 0.5052, 0.5389, 0.9616], ["O", 0.2984, 0.5028, 0.6952], ["Hf", 0.7049, 0.5459, 0.8818], ["O", 0.9653, 0.3992, 0.8148], ["N", 0.7999, 0.162, 0.6454], ["Hf", 0.4727, 0.6507, 0.6721], ["N", 0.7719, 0.4771, 0.8479], ["N", 0.0951, 0.2332, 0.7951], ["O", 0.0217, 0.5058, 0.965], ["O", 0.7063, 0.0887, 0.9121], ["Hf", 0.8302, 0.016, 0.9344], ["O", 0.7228, 0.8538, 0.9041], ["Hf", 0.1298, 0.8695, 0.8815], ["O", 0.6079, 0.3319, 0.9024], ["O", 0.0075, 0.0111, 0.6454], ["N", 0.2653, 0.5552, 0.7527], ["Hf", 0.5233, 0.6842, 0.9298]]}, "structure_after_r2scan": {"lattice_angstrom": [[9.228, 5.328, 0.0], [-9.228, 5.328, 0.0], [0.0, 0.0, 45.184]], "sites_fractional": [["Si", 0.0038, 0.4979, 0.6039], ["Si", 0.1641, 0.8283, 0.6085], ["Si", 0.0029, 0.0016, 0.6096], ["Si", 0.1673, 0.3305, 0.6054], ["Si", 0.3336, 0.6632, 0.6073], ["Si", 0.3364, 0.1631, 0.6075], ["Si", 0.4993, 0.499, 0.6074], ["Si", 0.6645, 0.831, 0.6076], ["Si", 0.4903, 0.9907, 0.6049], ["Si", 0.6644, 0.3303, 0.5983], ["Si", 0.8356, 0.6645, 0.6089], ["Si", 0.8258, 0.1597, 0.6071], ["C", 0.1682, 0.6657, 0.5924], ["C", 0.3278, 0.9942, 0.5925], ["C", 0.1686, 0.1646, 0.5931], ["C", 0.3334, 0.4976, 0.5924], ["C", 0.4994, 0.8295, 0.5921], ["C", 0.4998, 0.3336, 0.5922], ["C", 0.6685, 0.665, 0.5943], ["C", 0.8325, 0.9974, 0.5939], ["C", 0.6612, 0.1611, 0.5922], ["C", 0.834, 0.4982, 0.5927], ["C", 0.9991, 0.8316, 0.5943], ["C", 0.9962, 0.3272, 0.5924], ["Si", 0.168, 0.6673, 0.5509], ["Si", 0.3307, 0.9979, 0.551], ["Si", 0.1666, 0.1654, 0.5514], ["Si", 0.3337, 0.5, 0.551], ["Si", 0.4995, 0.8319, 0.5509], ["Si", 0.4991, 0.3336, 0.55], ["Si", 0.6675, 0.6673, 0.5517], ["Si", 0.8337, 0.9994, 0.5517], ["Si", 0.6657, 0.165, 0.5498], ["Si", 0.8337, 0.5008, 0.5499], ["Si", 0.9998, 0.8337, 0.552], ["Si", 0.9994, 0.3315, 0.5506], ["C", 0.1667, 0.5, 0.537], ["C", 0.3333, 0.8333, 0.537], ["C", 0.1667, 1.0, 0.537], ["C", 0.3333, 0.3333, 0.537], ["C", 0.5, 0.6667, 0.537], ["C", 0.5, 0.1667, 0.537], ["C", 0.6667, 0.5, 0.537], ["C", 0.8333, 0.8333, 0.537], ["C", 0.6667, 1.0, 0.537], ["C", 0.8333, 0.3333, 0.537], ["C", 0.0, 0.6667, 0.537], ["C", 0.0, 0.1667, 0.537], ["Si", 0.1667, 0.5, 0.4951], ["Si", 0.3333, 0.8333, 0.4951], ["Si", 0.1667, 1.0, 0.4951], ["Si", 0.3333, 0.3333, 0.4951], ["Si", 0.5, 0.6667, 0.4951], ["Si", 0.5, 0.1667, 0.4951], ["Si", 0.6667, 0.5, 0.4951], ["Si", 0.8333, 0.8333, 0.4951], ["Si", 0.6667, 1.0, 0.4951], ["Si", 0.8333, 0.3333, 0.4951], ["Si", 0.0, 0.6667, 0.4951], ["Si", 0.0, 0.1667, 0.4951], ["C", 0.1667, 0.6667, 0.4811], ["C", 0.3333, 0.0, 0.4811], ["C", 0.1667, 0.1667, 0.4811], ["C", 0.3333, 0.5, 0.4811], ["C", 0.5, 0.8333, 0.4811], ["C", 0.5, 0.3333, 0.4811], ["C", 0.6667, 0.6667, 0.4811], ["C", 0.8333, 0.0, 0.4811], ["C", 0.6667, 0.1667, 0.4811], ["C", 0.8333, 0.5, 0.4811], ["C", 0.0, 0.8333, 0.4811], ["C", 0.0, 0.3333, 0.4811], ["Si", 0.1667, 0.6667, 0.4393], ["Si", 0.3333, 0.0, 0.4393], ["Si", 0.1667, 0.1667, 0.4393], ["Si", 0.3333, 0.5, 0.4393], ["Si", 0.5, 0.8333, 0.4393], ["Si", 0.5, 0.3333, 0.4393], ["Si", 0.6667, 0.6667, 0.4393], ["Si", 0.8333, 0.0, 0.4393], ["Si", 0.6667, 0.1667, 0.4393], ["Si", 0.8333, 0.5, 0.4393], ["Si", 0.0, 0.8333, 0.4393], ["Si", 0.0, 0.3333, 0.4393], ["C", 1.0, 0.5, 0.4255], ["C", 0.1667, 0.8333, 0.4255], ["C", 0.0, 0.0, 0.4255], ["C", 0.1667, 0.3333, 0.4255], ["C", 0.3333, 0.6667, 0.4255], ["C", 0.3333, 0.1667, 0.4255], ["C", 0.5, 0.5, 0.4255], ["C", 0.6667, 0.8333, 0.4255], ["C", 0.5, 1.0, 0.4255], ["C", 0.6667, 0.3333, 0.4255], ["C", 0.8333, 0.6667, 0.4255], ["C", 0.8333, 0.1667, 0.4255], ["Si", 1.0, 0.5, 0.3836], ["Si", 0.1667, 0.8333, 0.3836], ["Si", 0.0, 0.0, 0.3836], ["Si", 0.1667, 0.3333, 0.3836], ["Si", 0.3333, 0.6667, 0.3836], ["Si", 0.3333, 0.1667, 0.3836], ["Si", 0.5, 0.5, 0.3836], ["Si", 0.6667, 0.8333, 0.3836], ["Si", 0.5, 1.0, 0.3836], ["Si", 0.6667, 0.3333, 0.3836], ["Si", 0.8333, 0.6667, 0.3836], ["Si", 0.8333, 0.1667, 0.3836], ["C", 0.1667, 0.6667, 0.3696], ["C", 0.3333, 0.0, 0.3696], ["C", 0.1667, 0.1667, 0.3696], ["C", 0.3333, 0.5, 0.3696], ["C", 0.5, 0.8333, 0.3696], ["C", 0.5, 0.3333, 0.3696], ["C", 0.6667, 0.6667, 0.3696], ["C", 0.8333, 0.0, 0.3696], ["C", 0.6667, 0.1667, 0.3696], ["C", 0.8333, 0.5, 0.3696], ["C", 0.0, 0.8333, 0.3696], ["C", 0.0, 0.3333, 0.3696], ["H", 0.1667, 0.6667, 0.346], ["H", 0.3333, 0.0, 0.346], ["H", 0.1667, 0.1667, 0.346], ["H", 0.3333, 0.5, 0.346], ["H", 0.5, 0.8333, 0.346], ["H", 0.5, 0.3333, 0.346], ["H", 0.6667, 0.6667, 0.346], ["H", 0.8333, 0.0, 0.346], ["H", 0.6667, 0.1667, 0.346], ["H", 0.8333, 0.5, 0.346], ["H", 0.0, 0.8333, 0.346], ["H", 0.0, 0.3333, 0.346], ["Si", 0.0054, 0.5011, 0.0024], ["Si", 0.1623, 0.8315, 0.9994], ["Si", 0.9989, 0.0013, 0.9997], ["Si", 0.1691, 0.3353, 0.0009], ["Si", 0.3363, 0.6704, 0.9991], ["Si", 0.3308, 0.1665, 0.9999], ["Si", 0.5003, 0.5061, 0.9977], ["Si", 0.6668, 0.8353, 0.9998], ["Si", 0.5007, 0.0052, 0.9997], ["Si", 0.6679, 0.3376, 0.0012], ["Si", 0.8332, 0.667, 0.0002], ["Si", 0.8339, 0.1716, 0.0002], ["C", 0.1702, 0.6694, 0.0143], ["C", 0.332, 0.0002, 0.0135], ["C", 0.1653, 0.1669, 0.0141], ["C", 0.3347, 0.5034, 0.0135], ["C", 0.5019, 0.8373, 0.0133], ["C", 0.4988, 0.3369, 0.0126], ["C", 0.6673, 0.669, 0.0133], ["C", 0.8328, 0.0028, 0.0131], ["C", 0.6671, 0.1693, 0.014], ["C", 0.8366, 0.5024, 0.0146], ["C", 0.9985, 0.8354, 0.0137], ["C", 0.001, 0.3331, 0.0147], ["Si", 0.1679, 0.6675, 0.0558], ["Si", 0.3329, 0.9996, 0.0553], ["Si", 0.1662, 0.1663, 0.0557], ["Si", 0.3338, 0.5009, 0.0553], ["Si", 0.5001, 0.8339, 0.0553], ["Si", 0.4993, 0.3342, 0.055], ["Si", 0.6665, 0.6669, 0.0553], ["Si", 0.8331, 0.0003, 0.0554], ["Si", 0.6666, 0.1667, 0.0557], ["Si", 0.834, 0.5006, 0.056], ["Si", 0.9999, 0.8339, 0.0555], ["Si", 0.9999, 0.3329, 0.0561], ["C", 0.1667, 0.5, 0.0695], ["C", 0.3333, 0.8333, 0.0695], ["C", 0.1667, 1.0, 0.0695], ["C", 0.3333, 0.3333, 0.0695], ["C", 0.5, 0.6667, 0.0695], ["C", 0.5, 0.1667, 0.0695], ["C", 0.6667, 0.5, 0.0695], ["C", 0.8333, 0.8333, 0.0695], ["C", 0.6667, 1.0, 0.0695], ["C", 0.8333, 0.3333, 0.0695], ["C", 0.0, 0.6667, 0.0695], ["C", 0.0, 0.1667, 0.0695], ["Si", 0.1667, 0.5, 0.1114], ["Si", 0.3333, 0.8333, 0.1114], ["Si", 0.1667, 1.0, 0.1114], ["Si", 0.3333, 0.3333, 0.1114], ["Si", 0.5, 0.6667, 0.1114], ["Si", 0.5, 0.1667, 0.1114], ["Si", 0.6667, 0.5, 0.1114], ["Si", 0.8333, 0.8333, 0.1114], ["Si", 0.6667, 1.0, 0.1114], ["Si", 0.8333, 0.3333, 0.1114], ["Si", 0.0, 0.6667, 0.1114], ["Si", 0.0, 0.1667, 0.1114], ["C", 0.1667, 0.6667, 0.1254], ["C", 0.3333, 0.0, 0.1254], ["C", 0.1667, 0.1667, 0.1254], ["C", 0.3333, 0.5, 0.1254], ["C", 0.5, 0.8333, 0.1254], ["C", 0.5, 0.3333, 0.1254], ["C", 0.6667, 0.6667, 0.1254], ["C", 0.8333, 0.0, 0.1254], ["C", 0.6667, 0.1667, 0.1254], ["C", 0.8333, 0.5, 0.1254], ["C", 0.0, 0.8333, 0.1254], ["C", 0.0, 0.3333, 0.1254], ["Si", 0.1667, 0.6667, 0.1672], ["Si", 0.3333, 0.0, 0.1672], ["Si", 0.1667, 0.1667, 0.1672], ["Si", 0.3333, 0.5, 0.1672], ["Si", 0.5, 0.8333, 0.1672], ["Si", 0.5, 0.3333, 0.1672], ["Si", 0.6667, 0.6667, 0.1672], ["Si", 0.8333, 0.0, 0.1672], ["Si", 0.6667, 0.1667, 0.1672], ["Si", 0.8333, 0.5, 0.1672], ["Si", 0.0, 0.8333, 0.1672], ["Si", 0.0, 0.3333, 0.1672], ["C", 1.0, 0.5, 0.181], ["C", 0.1667, 0.8333, 0.181], ["C", 0.0, 0.0, 0.181], ["C", 0.1667, 0.3333, 0.181], ["C", 0.3333, 0.6667, 0.181], ["C", 0.3333, 0.1667, 0.181], ["C", 0.5, 0.5, 0.181], ["C", 0.6667, 0.8333, 0.181], ["C", 0.5, 1.0, 0.181], ["C", 0.6667, 0.3333, 0.181], ["C", 0.8333, 0.6667, 0.181], ["C", 0.8333, 0.1667, 0.181], ["Si", 1.0, 0.5, 0.2229], ["Si", 0.1667, 0.8333, 0.2229], ["Si", 0.0, 0.0, 0.2229], ["Si", 0.1667, 0.3333, 0.2229], ["Si", 0.3333, 0.6667, 0.2229], ["Si", 0.3333, 0.1667, 0.2229], ["Si", 0.5, 0.5, 0.2229], ["Si", 0.6667, 0.8333, 0.2229], ["Si", 0.5, 1.0, 0.2229], ["Si", 0.6667, 0.3333, 0.2229], ["Si", 0.8333, 0.6667, 0.2229], ["Si", 0.8333, 0.1667, 0.2229], ["C", 0.1667, 0.6667, 0.2369], ["C", 0.3333, 0.0, 0.2369], ["C", 0.1667, 0.1667, 0.2369], ["C", 0.3333, 0.5, 0.2369], ["C", 0.5, 0.8333, 0.2369], ["C", 0.5, 0.3333, 0.2369], ["C", 0.6667, 0.6667, 0.2369], ["C", 0.8333, 0.0, 0.2369], ["C", 0.6667, 0.1667, 0.2369], ["C", 0.8333, 0.5, 0.2369], ["C", 0.0, 0.8333, 0.2369], ["C", 0.0, 0.3333, 0.2369], ["H", 0.1667, 0.6667, 0.2605], ["H", 0.3333, 0.0, 0.2605], ["H", 0.1667, 0.1667, 0.2605], ["H", 0.3333, 0.5, 0.2605], ["H", 0.5, 0.8333, 0.2605], ["H", 0.5, 0.3333, 0.2605], ["H", 0.6667, 0.6667, 0.2605], ["H", 0.8333, 0.0, 0.2605], ["H", 0.6667, 0.1667, 0.2605], ["H", 0.8333, 0.5, 0.2605], ["H", 0.0, 0.8333, 0.2605], ["H", 0.0, 0.3333, 0.2605], ["O", 0.9895, 0.0033, 0.9626], ["O", 0.8732, 0.5506, 0.7902], ["Hf", 0.1782, 0.6981, 0.7615], ["O", 0.006, 0.4952, 0.6402], ["N", 0.7755, 0.0172, 0.8501], ["O", 0.1305, 0.7082, 0.854], ["Sr", 0.1112, 0.116, 0.7525], ["O", 0.2826, 0.5218, 0.8439], ["Hf", 0.1719, 0.0925, 0.9315], ["O", 0.8948, 0.6644, 0.7052], ["O", 0.5924, 0.5884, 0.7023], ["N", 0.4378, 0.7882, 0.9072], ["N", 0.3834, 0.8941, 0.7557], ["Sr", 0.6594, 0.3949, 0.6987], ["O", 0.8969, 0.6727, 0.9012], ["O", 0.3163, 0.1098, 0.787], ["O", 0.4815, 0.9809, 0.6406], ["Sr", 0.8387, 0.8443, 0.6798], ["N", 0.6495, 0.2973, 0.7597], ["O", 0.1559, 0.7028, 0.9099], ["O", 0.3521, 0.6875, 0.9623], ["O", 0.8232, 0.1381, 0.7814], ["O", 0.6763, 0.3423, 0.9655], ["Hf", 0.4493, 0.1543, 0.75], ["Hf", 0.303, 0.3832, 0.8735], ["N", 0.5515, 0.8427, 0.6986], ["O", 0.5304, 0.0831, 0.861], ["N", 0.2916, 0.9966, 0.9102], ["O", 0.0095, 0.1736, 0.9188], ["O", 0.9461, 0.4395, 0.6912], ["Hf", 0.9399, 0.1636, 0.8222], ["O", 0.1815, 0.6914, 0.7055], ["O", 0.1874, 0.6464, 0.8015], ["Hf", 0.6991, 0.2529, 0.9306], ["O", 0.114, 0.2305, 0.8538], ["O", 0.5001, 0.0131, 0.963], ["O", 0.8364, 0.6568, 0.9641], ["Sr", 0.6242, 0.4848, 0.8093], ["O", 0.365, 0.1748, 0.6419], ["Hf", 0.5946, 0.9497, 0.8759], ["Sr", 0.6698, 0.9006, 0.757], ["O", 0.2352, 0.0025, 0.8515], ["O", 0.6647, 0.6447, 0.7604], ["O", 0.4398, 0.8038, 0.8488], ["Hf", 0.3894, 0.8764, 0.7122], ["Hf", 0.2191, 0.1525, 0.8234], ["Sr", 0.2654, 0.2451, 0.6776], ["Hf", 0.3344, 0.8579, 0.9381], ["O", 0.1567, 0.3332, 0.6415], ["Sr", 0.364, 0.9264, 0.8172], ["O", 0.2117, 0.4779, 0.9025], ["O", 0.4224, 0.4743, 0.786], ["O", 0.6537, 0.8277, 0.6443], ["Hf", 0.0166, 0.6445, 0.6719], ["O", 0.2991, 0.2488, 0.9049], ["N", 0.4047, 0.3025, 0.8468], ["N", 0.1459, 0.8091, 0.9618], ["O", 0.6713, 0.842, 0.9625], ["Hf", 0.4518, 0.5028, 0.7406], ["O", 0.0702, 0.8065, 0.7609], ["O", 0.8942, 0.4048, 0.9188], ["O", 0.1513, 0.8052, 0.6447], ["O", 0.3107, 0.1554, 0.9642], ["O", 0.8361, 0.1783, 0.963], ["Hf", 0.9848, 0.3107, 0.6634], ["O", 0.9874, 0.985, 0.8249], ["Hf", 0.9768, 0.6323, 0.94], ["O", 0.0185, 0.9565, 0.8955], ["O", 0.1681, 0.3361, 0.9649], ["Hf", 0.8416, 0.3404, 0.7754], ["Hf", 0.8682, 0.7167, 0.7464], ["O", 0.0028, 0.4749, 0.7495], ["Hf", 0.6194, 0.0252, 0.671], ["N", 0.5186, 0.0919, 0.7024], ["Hf", 0.0609, 0.3687, 0.9333], ["Hf", 0.4199, 0.1679, 0.8791], ["Hf", 0.2803, 0.6639, 0.8757], ["Hf", 0.9616, 0.5491, 0.8294], ["O", 0.8845, 0.901, 0.735], ["N", 0.3864, 0.2892, 0.7304], ["O", 0.4984, 0.5002, 0.6434], ["Hf", 0.2488, 0.4745, 0.7984], ["O", 0.0459, 0.2587, 0.7022], ["O", 0.5105, 0.5468, 0.8957], ["O", 0.729, 0.6917, 0.8511], ["O", 0.3419, 0.6597, 0.6429], ["O", 0.8492, 0.6496, 0.6453], ["Hf", 0.857, 0.8938, 0.8622], ["Hf", 0.1383, 0.4722, 0.7171], ["O", 0.5035, 0.533, 0.9621], ["O", 0.3151, 0.4964, 0.6955], ["Hf", 0.7076, 0.5384, 0.8819], ["O", 0.9531, 0.3649, 0.8172], ["N", 0.8028, 0.1594, 0.6455], ["Hf", 0.4825, 0.6447, 0.6719], ["N", 0.7795, 0.4652, 0.8501], ["N", 0.1337, 0.2552, 0.7955], ["O", 0.0201, 0.4976, 0.9659], ["O", 0.6955, 0.0768, 0.9137], ["Hf", 0.8235, 0.0076, 0.9348], ["O", 0.7211, 0.8454, 0.9042], ["Hf", 0.1226, 0.8515, 0.8845], ["O", 0.6007, 0.3196, 0.9023], ["O", 0.0075, 0.0109, 0.6452], ["N", 0.2802, 0.553, 0.7519], ["Hf", 0.5246, 0.6776, 0.9303]]}, "definitions": "The barrier for holes is the channel's valence edge less the insulator's, and that for electrons is the insulator's conduction edge less the channel's. By our own rule, the glass's valence edge passes over one filled level for every 20 anions, which in oxides usually puts it 0.2 to 0.7 eV under the highest, and with nitrogen can put it further. Its conduction edge passes over up to as many empty levels that are spread over fewer than ten atoms.", "run_times": ["r²SCAN and HSE06 on the channel's crystal (8 atoms): 8 s on 16 vCPUs (Intel Xeon).", "melt, quench and vibrations of the glass with PET-MAD, 6 runs (105 atoms): 1,721 to 2,619 s each on 4 vCPUs (AMD EPYC).", "r²SCAN relaxation of the glass in the DFT code, 6 runs (105 atoms): 203 to 1,195 s each on 16 vCPUs (AMD EPYC, Intel Xeon).", "levels of the glass in the DFT code, once with HSE06 and twice with dielectric-dependent PBE0, 6 runs (105 atoms): 638 to 1,924 s each on 16 vCPUs (AMD EPYC, Intel Xeon).", "melt and quench of the insulator on the channel with PET-MAD, 10 runs (274 atoms): 914 to 1,472 s each on 16 vCPUs (AMD EPYC, Intel Xeon).", "r²SCAN relaxation of the stack in the DFT code, 10 runs (370 atoms): 238 to 1,042 s each on 16 vCPUs (AMD EPYC, Intel Xeon)."]}